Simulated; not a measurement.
{"formula": "YTi5", "space_group": "P-62m", "property": "altermagnetism and spin splitting", "method": {"name": "r²SCAN", "program": "The DFT code and BoltzTraP2 26.3.1", "known_error": "Its classing of a given order agreed with a second analysis for all 137 antiferromagnets in our tests, and r²SCAN overstated the largest splitting by 40% in the one metal that we set against photoemission (Yang et al., arXiv:2405.12575)."}, "notes": ["The remaining notes are on the crystal's structure and ground state.", "r²SCAN can give a metal moments that are too large, or that the real one lacks, and can choose the wrong order."], "caution": "Some of these results are doubtful; see the notes after them.", "structure": {"cell": {"a": 5.361, "c": 4.746}, "sites": [["Y", "1a", 0, 0, 0], ["Ti", "2c", "1/3", "2/3", 0], ["Ti", "3g", 0.3778, 0, 0.5]], "relaxed_in": "r²SCAN", "starting_structure": "a calculated one from the Open Quantum Materials Database"}, "values": {"is_altermagnet": true, "largest_spin_moment_within_a_sphere_μB": 0.76, "wave_type": "d", "mean_splitting_in_the_top_1_eV_of_filled_states_eV": 0.02, "mean_splitting_in_the_bottom_1_eV_of_empty_states_eV": 0.023, "largest_splitting_in_those_filled_states_eV": 0.11, "largest_spin_polarisation_of_a_current_percent": null, "is_clearly_below_other_sorts_of_order": null, "best_other_order_less_best_altermagnet_meV_per_magnetic_atom": 13}, "ground_state": {"method": "r²SCAN", "program": "dft", "energy_above_hull_meV_per_atom": 146, "magnetic_order": "antiferromagnetic"}, "notes_on_the_results": {"notes": ["Those differ slightly, which adds to the error of any difference between the runs, and can by itself fail a check.", "In the calculated order, spins are opposed in all of the Ti1–Ti1 pairs at 3.10 Å. An element's sites are numbered as they come in the structure. The real crystal's pattern can be another.", "It is an altermagnet, of d-wave type. No translation or inversion takes one spin's atoms to the other's, but a twofold rotation does. So the two spins' bands are split, with a sign that changes across two surfaces through Γ. Of the orders that were searched, the best that isn't an altermagnet lies 13 meV per magnetic atom higher. That compares the best order of each sort on the structure and k-points of the search's rougher runs, and so leaves out what each gains by relaxing. An order that alternates from cell to cell is no altermagnet. For each of the 5 distinct ways to double the cell, the one that is most like this order was also run, with no atom moved from this order's own relaxed structure. The lowest of those, which ended ferrimagnetic, though it was started to alternate across the (101) planes, lies 18 meV per magnetic atom higher. Of the others, 2 couldn't be compared, since they turned into an altermagnet as the electrons converged.", "The splittings leave out spin–orbit coupling, and are between each band and the same band of the other spin at its k-point. A mean splitting is over a mesh of 1,009 k-points that is skewed to keep off the planes where symmetry allows no splitting. The largest splitting found in the top 1 eV of the filled states is 0.11 eV, between −0.21 and −0.10 eV from the Fermi level, at a point near k = (0.3, 0.06, 0.49). Bands are paired in order of energy, which understates a splitting where they cross. By BoltzTraP2, at 300 K and with one relaxation time for both spins, a current is polarised by 0% at most, which is less than the k-mesh resolves. Here k is in the reciprocal axes of the conventional cell.", "The remaining notes are on the crystal's structure and ground state.", "In its magnetic order, a distortion strains the crystal by up to 0.3% and shifts atoms by up to 0.02 Å, which is averaged out in the structure that is given."]}, "run_times": {"this_property": ["r²SCAN single point with band energies (6 atoms, 768 k-points, bands at 504 k-points, spin-polarised): 30 s on 16 vCPUs (AMD EPYC).", "BoltzTraP2, band interpolation and Boltzmann transport for one spin (6 atoms, 8 bands, 482 irreducible k-points): 4 s on 16 vCPUs (Intel Xeon).", "r²SCAN single point (6 atoms, 384 k-points, spin-polarised): 46 s on 4 vCPUs (AMD EPYC).", "r²SCAN single point, 7 runs (12 atoms, 192 k-points, spin-polarised): 29 to 92 s each on 16 vCPUs, summing to 6.7 min.", "r²SCAN single point (12 atoms, 192 k-points, spin-polarised): 5.6 min on 16 vCPUs (AMD EPYC).", "Together these used 3.5 vCPU-hours."]}}